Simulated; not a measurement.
{"material": "amorphous Ti₀.₈In₀.₂O₁.₃₈N₀.₃₅ on Si", "family": "amorphous insulators on silicon, germanium and other cubic channels", "design": {"channel": "Si", "host": "Ti", "guest": "In", "share": 0.2, "nitrogen": 0.2}, "what": "one cell of amorphous Ti₀.₈In₀.₂O₁.₃₈N₀.₃₅", "formula": "In8Ti32N14O55", "method": "Quenched from the melt with the learned potential PET-MAD, which also gave the vibrations, and relaxed with its cell in r²SCAN (our DFT code). The gap with vibrations is from one snapshot, so its difference from the gap at rest is noisy. A gap is at Γ. It passes over one filled level for every 20 anions, and up to as many empty ones that are spread over fewer than ten atoms. The optical permittivity is from r²SCAN in VASP.", "check_against_measurements": {"summary": "This method failed its check, against internal photoemission from one group on 12 channels and photoemission from seven groups on silicon. Between channels, a change in the insulator's conduction edge over the channel's valence edge was 0.68 eV off (root mean square), where 0.5 was allowed and predicting no change gives 0.70. A change of insulator was 0.69 eV off for electrons, against 0.64, and 0.87 for holes, against 0.92. Without silica, both were about twice as far off as predicting no change. Against internal photoemission, the conduction edges of insulators other than silica lay 0.5 eV too low on silicon, on average, and 0.5 eV too high on germanium. Barriers for holes were 0.7 eV too high on average, and Al₂O₃'s and HfO₂'s on silicon 0.9 to 2.3 eV too high. Nine of the alloy channels weren't compared, SiGe among them. The channel's gap, which the barrier for electrons subtracts, is unchecked, as are the density, the permittivity and the bonds.", "properties": {}}, "caveats": ["By our own rule, a cell is partly crystallised if its cations' strongest Bragg peak is over half a perfect crystal's. Glassy ones have 0.15 to 0.4 of it, and some lie between.", "The hybrid's gaps of these glasses can miss those of real films by about 2 eV either way. Silica's is 9.9 eV against a measured 8.9 (Afanas'ev and Stesmans, 2000)."], "quench_ps": 14.4, "partly_crystallised": false, "gap_ev": {"r2scan": 2.446, "hse06": 3.401, "dielectric_dependent_pbe0": 3.725, "dielectric_dependent_pbe0_with_vibrations": 3.477}, "cations": {"In": {"anions_around": 4.875, "median_bond_angstrom": 2.14}, "Ti": {"anions_around": 5.25, "median_bond_angstrom": 1.94}}, "largest_force_left_ev_angstrom": 0.056, "structure_from_learned_potential": {"lattice_angstrom": [[11.383, 0.0, 0.0], [0.0, 11.383, 0.0], [0.0, 0.0, 11.383]], "sites_fractional": [["In", 0.9133, 0.2477, 0.0659], ["O", 0.8972, 0.6559, 0.5091], ["Ti", 0.3404, 0.912, 0.3459], ["O", 0.7153, 0.4485, 0.0009], ["O", 0.0114, 0.4078, 0.4096], ["O", 0.4944, 0.5148, 0.0511], ["O", 0.1318, 0.2244, 0.3113], ["O", 0.4711, 0.8683, 0.4651], ["O", 0.8341, 0.0883, 0.1501], ["In", 0.4091, 0.9501, 0.7955], ["O", 0.7761, 0.4408, 0.5824], ["O", 0.3175, 0.3631, 0.2835], ["O", 0.8313, 0.7742, 0.6987], ["O", 0.8411, 0.7901, 0.2319], ["Ti", 0.8438, 0.7427, 0.0823], ["Ti", 0.4437, 0.7162, 0.4903], ["O", 0.1035, 0.4293, 0.1723], ["O", 0.9828, 0.3857, 0.9604], ["Ti", 0.4978, 0.6551, 0.7359], ["Ti", 0.154, 0.0348, 0.6647], ["Ti", 0.9067, 0.1287, 0.7635], ["O", 0.0572, 0.0724, 0.7806], ["O", 0.0886, 0.9017, 0.5582], ["O", 0.4661, 0.9921, 0.2902], ["O", 0.3288, 0.5847, 0.1625], ["O", 0.1051, 0.4481, 0.6697], ["O", 0.679, 0.0838, 0.3541], ["Ti", 0.7975, 0.0057, 0.0053], ["O", 0.9098, 0.5366, 0.7736], ["Ti", 0.0498, 0.5759, 0.0967], ["O", 0.928, 0.2849, 0.7156], ["O", 0.4512, 0.926, 0.9751], ["N", 0.9225, 0.0887, 0.3575], ["O", 0.8604, 0.0179, 0.6565], ["Ti", 0.5805, 0.4766, 0.9121], ["Ti", 0.3414, 0.837, 0.0573], ["Ti", 0.499, 0.613, 0.1875], ["O", 0.1776, 0.5548, 0.3855], ["O", 0.5298, 0.2817, 0.184], ["O", 0.8871, 0.5731, 0.1382], ["O", 0.7024, 0.9425, 0.8827], ["Ti", 0.8896, 0.9513, 0.2386], ["O", 0.4362, 0.639, 0.3446], ["Ti", 0.6052, 0.8411, 0.9985], ["Ti", 0.2177, 0.7847, 0.6075], ["N", 0.0587, 0.9561, 0.2296], ["N", 0.5, 0.1035, 0.7673], ["O", 0.0951, 0.1149, 0.5239], ["N", 0.0031, 0.7052, 0.993], ["Ti", 0.1568, 0.1123, 0.2013], ["In", 0.9083, 0.2714, 0.3645], ["N", 0.2645, 0.1646, 0.6497], ["Ti", 0.6093, 0.1804, 0.8657], ["Ti", 0.2531, 0.1737, 0.4729], ["In", 0.0459, 0.5468, 0.5258], ["N", 0.8101, 0.322, 0.2062], ["O", 0.3066, 0.1376, 0.1604], ["Ti", 0.4491, 0.2054, 0.6414], ["Ti", 0.7579, 0.4727, 0.1499], ["O", 0.1668, 0.5216, 0.9747], ["Ti", 0.5413, 0.0296, 0.4326], ["N", 0.6539, 0.979, 0.5491], ["O", 0.7116, 0.7171, 0.9915], ["Ti", 0.2314, 0.329, 0.6706], ["Ti", 0.1541, 0.348, 0.9933], ["N", 0.2943, 0.8238, 0.217], ["N", 0.0823, 0.6997, 0.6501], ["O", 0.808, 0.21, 0.5123], ["Ti", 0.3786, 0.2845, 0.1628], ["Ti", 0.999, 0.4046, 0.7906], ["O", 0.11, 0.6888, 0.1928], ["O", 0.5032, 0.7523, 0.1081], ["In", 0.6948, 0.9053, 0.7063], ["O", 0.6609, 0.1391, 0.0115], ["O", 0.6433, 0.5529, 0.2275], ["O", 0.225, 0.0279, 0.3672], ["Ti", 0.7396, 0.2974, 0.6258], ["In", 0.0014, 0.6935, 0.8134], ["Ti", 0.331, 0.5547, 0.9947], ["In", 0.7622, 0.6037, 0.6466], ["Ti", 0.0473, 0.9964, 0.4138], ["Ti", 0.9404, 0.8031, 0.5646], ["O", 0.3067, 0.7112, 0.9676], ["O", 0.1952, 0.9118, 0.0191], ["N", 0.4227, 0.1357, 0.4881], ["O", 0.5775, 0.6643, 0.5846], ["Ti", 0.0795, 0.8434, 0.0994], ["O", 0.3627, 0.686, 0.6394], ["N", 0.2586, 0.9086, 0.7085], ["Ti", 0.1624, 0.3989, 0.3241], ["N", 0.8971, 0.8981, 0.4363], ["N", 0.2732, 0.7686, 0.4428], ["O", 0.4268, 0.5547, 0.8513], ["O", 0.0947, 0.2043, 0.0755], ["In", 0.6727, 0.1779, 0.1968], ["O", 0.5496, 0.329, 0.8755], ["O", 0.6358, 0.5646, 0.7824], ["O", 0.158, 0.3205, 0.8361], ["O", 0.5374, 0.8006, 0.7912], ["Ti", 0.2608, 0.6757, 0.2984], ["O", 0.3798, 0.3564, 0.6883], ["O", 0.7366, 0.1982, 0.7687], ["Ti", 0.796, 0.0394, 0.4835], ["O", 0.5858, 0.2841, 0.6024], ["O", 0.3131, 0.3616, 0.0291], ["O", 0.6818, 0.9213, 0.1041], ["O", 0.2255, 0.3312, 0.4978], ["O", 0.8868, 0.124, 0.9261], ["N", 0.9174, 0.9, 0.0548]]}, "structure_after_r2scan": {"lattice_angstrom": [[11.476, 0.152, -0.022], [0.152, 11.556, 0.17], [-0.022, 0.17, 11.164]], "sites_fractional": [["In", 0.9105, 0.247, 0.0606], ["O", 0.8968, 0.6572, 0.5109], ["Ti", 0.3405, 0.9115, 0.3443], ["O", 0.7181, 0.4514, 0.0046], ["O", 0.0115, 0.409, 0.4073], ["O", 0.4939, 0.5128, 0.0529], ["O", 0.1294, 0.223, 0.3125], ["O", 0.471, 0.8653, 0.4661], ["O", 0.8332, 0.0873, 0.1518], ["In", 0.4119, 0.9534, 0.7902], ["O", 0.7606, 0.4422, 0.5857], ["O", 0.3164, 0.3558, 0.2856], ["O", 0.8322, 0.7737, 0.6994], ["O", 0.8476, 0.7908, 0.2366], ["Ti", 0.8487, 0.7432, 0.0863], ["Ti", 0.4454, 0.716, 0.4918], ["O", 0.1078, 0.4302, 0.1698], ["O", 0.9815, 0.3866, 0.9586], ["Ti", 0.5021, 0.6605, 0.7405], ["Ti", 0.1533, 0.0323, 0.6671], ["Ti", 0.9062, 0.1292, 0.7604], ["O", 0.0555, 0.0697, 0.7832], ["O", 0.0848, 0.9, 0.5634], ["O", 0.4646, 0.988, 0.2871], ["O", 0.3298, 0.5855, 0.1625], ["O", 0.1044, 0.4433, 0.6653], ["O", 0.6735, 0.0867, 0.3552], ["Ti", 0.7945, 0.0072, 0.0077], ["O", 0.9123, 0.5368, 0.7682], ["Ti", 0.0558, 0.5809, 0.1015], ["O", 0.9308, 0.2828, 0.7155], ["O", 0.4475, 0.9252, 0.9762], ["N", 0.919, 0.0864, 0.3621], ["O", 0.8577, 0.0183, 0.6571], ["Ti", 0.5829, 0.4761, 0.9134], ["Ti", 0.3397, 0.8321, 0.0515], ["Ti", 0.5007, 0.6087, 0.1889], ["O", 0.1797, 0.5522, 0.3833], ["O", 0.5278, 0.2804, 0.1819], ["O", 0.8937, 0.5745, 0.1418], ["O", 0.6947, 0.9479, 0.8871], ["Ti", 0.8916, 0.9513, 0.243], ["O", 0.4363, 0.6396, 0.3461], ["Ti", 0.6054, 0.8475, 0.0086], ["Ti", 0.2196, 0.7827, 0.6081], ["N", 0.0579, 0.9583, 0.2299], ["N", 0.4978, 0.1072, 0.7688], ["O", 0.0939, 0.112, 0.5231], ["N", 0.0058, 0.7078, 0.994], ["Ti", 0.1578, 0.114, 0.2008], ["In", 0.9191, 0.2682, 0.3656], ["N", 0.2611, 0.1607, 0.6515], ["Ti", 0.6098, 0.1838, 0.8615], ["Ti", 0.2494, 0.1699, 0.4713], ["In", 0.0465, 0.5487, 0.5225], ["N", 0.8146, 0.3214, 0.2066], ["O", 0.3051, 0.1382, 0.1589], ["Ti", 0.4448, 0.2046, 0.6374], ["Ti", 0.7665, 0.476, 0.1531], ["O", 0.1661, 0.5255, 0.9713], ["Ti", 0.5396, 0.0263, 0.4305], ["N", 0.6531, 0.9775, 0.5496], ["O", 0.7141, 0.7253, 0.0017], ["Ti", 0.2278, 0.3223, 0.6733], ["Ti", 0.1527, 0.3542, 0.9983], ["N", 0.2963, 0.8242, 0.2151], ["N", 0.0864, 0.6956, 0.6464], ["O", 0.8058, 0.2122, 0.5086], ["Ti", 0.3778, 0.2809, 0.1632], ["Ti", 0.9983, 0.4005, 0.7875], ["O", 0.1124, 0.6947, 0.1954], ["O", 0.5043, 0.7485, 0.1102], ["In", 0.6964, 0.9028, 0.7112], ["O", 0.6625, 0.146, 0.0107], ["O", 0.6467, 0.5486, 0.2288], ["O", 0.2234, 0.0261, 0.3661], ["Ti", 0.7257, 0.2977, 0.6164], ["In", 0.0063, 0.6844, 0.8134], ["Ti", 0.3326, 0.5544, 0.9926], ["In", 0.7659, 0.6031, 0.6483], ["Ti", 0.0488, 0.995, 0.4165], ["Ti", 0.9396, 0.8018, 0.5653], ["O", 0.3117, 0.7094, 0.9588], ["O", 0.1927, 0.906, 0.0117], ["N", 0.4159, 0.1283, 0.4859], ["O", 0.5782, 0.6641, 0.587], ["Ti", 0.079, 0.8459, 0.0988], ["O", 0.3658, 0.6908, 0.6436], ["N", 0.2625, 0.9077, 0.7049], ["Ti", 0.165, 0.3991, 0.3299], ["N", 0.8977, 0.8992, 0.4351], ["N", 0.2717, 0.7686, 0.4419], ["O", 0.4306, 0.5525, 0.8486], ["O", 0.0921, 0.2074, 0.0757], ["In", 0.6778, 0.1868, 0.1981], ["O", 0.5575, 0.3336, 0.8657], ["O", 0.6413, 0.5733, 0.7917], ["O", 0.1565, 0.3199, 0.8392], ["O", 0.5388, 0.8052, 0.7892], ["Ti", 0.2627, 0.6779, 0.2984], ["O", 0.3745, 0.3502, 0.6879], ["O", 0.7346, 0.1986, 0.7601], ["Ti", 0.7932, 0.0427, 0.4864], ["O", 0.576, 0.28, 0.5847], ["O", 0.3123, 0.364, 0.029], ["O", 0.6786, 0.9282, 0.112], ["O", 0.2219, 0.3261, 0.4953], ["O", 0.8827, 0.1243, 0.9247], ["N", 0.9152, 0.9002, 0.0515]]}, "run_times": ["r²SCAN and HSE06 on the channel's crystal in our DFT code (8 atoms): 26 s on 16 vCPUs (Intel Xeon).", "melt, quench and vibrations of the glass with PET-MAD, 6 runs (109 atoms): 823 to 2,716 s each on 4 vCPUs (AMD EPYC, Intel Xeon).", "r²SCAN relaxation of the glass in our DFT code, 6 runs (109 atoms): 201 to 490 s each on 16 vCPUs (AMD EPYC, Intel Xeon).", "levels of the glass in our DFT code, once with HSE06 and twice with dielectric-dependent PBE0, 6 runs (109 atoms): 264 to 1,374 s each on 16 vCPUs (AMD EPYC, Intel Xeon).", "melt and quench of the insulator on the channel with PET-MAD, 10 runs (225 atoms): 664 to 1,146 s each on 16 vCPUs (AMD EPYC, Intel Xeon).", "r²SCAN relaxation of the stack in our DFT code, 10 runs (225 atoms): 151 to 604 s each on 16 vCPUs (AMD EPYC, Intel Xeon)."]}